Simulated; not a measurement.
{"formula": "Ba3Co4Ge4", "space_group": "I-43m", "property": "magnetic ground state among collinear orders", "method": {"name": "r²SCAN", "program": "dft", "known_error": "On metals of V to Ni other than oxides and halides in our tests, it told rightly whether a magnet has a net moment or is an antiferromagnet in 82 of 96, made strong magnets' net moments 14% too large on average, and gave moments to 13 of 22 that have no magnetic order. Its competing phases and elements may have used any of our builds. Put on one zero, their energies agreed within 0.13 meV per atom in nine of ten, but about one magnetic run in fifty ended in another state."}, "notes": ["The moments are spins alone, and a site's is that within a sphere whose radius is about 0.4 of its atom's shortest bond.", "Moments that are too large can reverse the polarisation's sign, as they do in iron.", "r²SCAN puts the magnetic metals Cr, Fe and Co too low in energy beside many of their compounds, so one that has been made can seem unstable, most of all where that element is among its competing phases.", "In our tests r²SCAN made most magnetic metals' net moments too large, a few by over half. A weak moment can be several times too large, and even a large one may not be real."], "caution": "Some of these results are doubtful; see the notes after them.", "values": {"magnetic_order": "ferrimagnetic", "kind_of_order_is_decided_in_this_method": false, "net_moment_μB_per_formula_unit": 1.9, "magnetisation_T": 0.094, "site_moments_μB": {"Co": [1.26, -1.46], "Ge": -0.04}, "spin_polarisation_at_fermi_level_percent": -54, "list_of_orders": [{"order": "spins opposed in 2/3 of the Co–Co pairs at 2.54 Å and 2/3 at 4.82 Å", "energy_meV_per_magnetic_atom": -35}, {"order": "the ground state's order (spins opposed in half of the Co–Co pairs at 2.54 Å and half at 4.82 Å)", "energy_meV_per_magnetic_atom": -31}, {"order": "spins opposed in 2/3 of the Co–Co pairs at 2.54 Å and half at 4.82 Å", "energy_meV_per_magnetic_atom": -29}, {"order": "spins opposed in 2/3 of the Co–Co pairs at 2.54 Å and 1/3 at 4.82 Å", "energy_meV_per_magnetic_atom": -14.6}, {"order": "parallel spins (0.6 μB on Co)", "energy_meV_per_magnetic_atom": 0}]}, "structure": {"cell": {"a": 7.764}, "sites": [["Ba", "6b", 0, 0.5, 0.5], ["Co", "8c", 0.1178, 0.1178, 0.1178], ["Ge", "8c", 0.3143, 0.3143, 0.3143]], "relaxed_in": "r²SCAN", "starting_structure": "a calculated one from the Alexandria database"}, "ground_state": {"method": "r²SCAN", "program": "dft", "energy_above_hull_meV_per_atom": 222}, "notes_on_the_results": {"notes": ["By their coarse meshes of k-points, the list's energies can be several meV off.", "The polarisation is averaged over about 0.1 eV, and is negative since it favours the minority spin.", "The magnetic order is undecided, since the lowest states are too close to rank with confidence. One of them has opposed spins and no net moment, and the values are for another. Spins are opposed in half of the Co–Co pairs at 2.59 Å.", "This is the lowest state found from nine collinear starts. The list's distances and energies, per Co, are from rougher runs with fewer k-points, on the structure relaxed from parallel spins. With the two compared states relaxed and with the full k-points, this state lies 51 meV per Co below parallel spins. The order that is lowest in the list ends 1.6 meV per Co above this one. The list leaves out further states, from −8.6 up.", "In its magnetic order, a distortion shifts atoms by up to 0.10 Å, which is averaged out in the structure that is given."]}}